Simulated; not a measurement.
{"material": "amorphous Si₂N₂O", "defect": "Eu in place of Si", "method": "These results are calculated by density functional theory, in the hybrid HSE06 unless a key names another functional. The film is modelled by 6 periodic cells, with no surface, which were chosen from 32 for a low energy, a wide gap and few dangling bonds. First the learned potential PET-MAD-S 1.6 quenched 1 from the melt at about 60 K/ps, with springs to keep hot anions from pairing; learned NEP potentials quenched 5 from the melt at about 4 K/ps and a chosen density, with springs against gas molecules, and the learned PET-MAD-S 1.6 annealed those. r²SCAN then aged each by keeping whichever of over 100 local disturbances lowered it, and r²SCAN+rVV10 relaxed it to zero stress. Plain r²SCAN then relaxed its atoms once more. Each site is a random Si atom of a cell. The film only relaxes about the defect, and isn't melted or annealed with it, so an impurity that was there during growth may be bonded otherwise. Our plane-wave PAW DFT code relaxed each charge at fixed volume and spin, first in r²SCAN (500 eV) from distorted starts and from the neighbouring charges' structures, and then in HSE06 (450 eV) from the best of those, at the k-point (¼, ¼, ¼), with Γ too for the band edges. Spin–orbit coupling and zero-point motion are left out. Charged cells have Kumagai and Oba's correction, and vertical levels that of Gake et al., both in our own code, with the film's dielectric constants from perturbation theory in r²SCAN, at Γ in one to three of its cells.", "known_error": "In our tests, mostly on vacancies, H and main-group guests in oxides and nitrides, a site's thermodynamic level in HSE06 moved by 0.05 eV in VASP at the same structures (root mean square), by 0.2 in a cell four times as large, and by 0.2 with 60% more starts, which moved a mean of six sites by 0.1. Most hardly moved, and a few by 1 eV or more. Those starts moved HSE06's vertical levels by 0.4 eV, and formation energies in both HSE06 and r²SCAN by 0.2, apart from two sites in Si₃N₄. Where we compared them, HSE06's gaps of such cells lay from about 1.5 eV under measured ones (SiO₂ and AlN) to about 1 over (Nb₂O₅), so whether a level near an edge is in a real film's gap isn't settled.", "check_against_measurements": "We found no measured level of an identified defect in an amorphous nitride. In HSE06, eleven vertical levels in amorphous oxides were 0.9 eV from measured absorption, photoemission and detrapping energies (root mean square), which misses our bar of 0.6, though an absorption also has the attraction that these leave out. The error in a change was 1.2 eV, against 2.1 for predicting none. HSE06's thermodynamic levels in two silicate glasses failed against redox potentials in melts: under 80% of pairs were in order, and changes were worse than predicting none. A melt compensates each charge and these cells don't, and the errors follow the defect's charge, by about 1 eV for each unit.", "warnings": ["Where a relaxed state has an unpaired hole on the film's anions, its spin was only tried parallel to the 4f shell's."], "definitions": "A level is the Fermi level at which two relaxed charges are equal in energy, whatever barrier lies between them. A vertical level keeps the atoms of its first charge, and has no attraction between electron and hole. Each method's edges are its own highest filled and lowest empty levels of the same cell with nothing added. They can be tail states, and they and the film's own traps can lie on the miscoordinated atoms that a fast quench leaves. U is the level at which a charge gains an electron less that at which it loses one. It is given only at sites where every carrier is on or beside the defect, and the spin on the Eu changes in both steps with no bond between anions made or broken, so its mean needn't be the difference of the mean levels. A carrier counts as spread if under about half of it lies in a sphere of 15 atoms' volume. So small a cell can't hold a shallow, hydrogen-like state. A state with no unpaired electron is spin-restricted. Each method has its own state of each charge, which is the lowest that it found, except that one with a spread carrier has to be 0.7 eV lower to count, and one with a carrier trapped elsewhere 0.5 eV. Charges that weren't tried can be lower, as the film itself can trap further carriers. A bond is any contact within 0.45 Å of the covalent radii's sum that no third atom bridges at over 80°. Formation energies have the Fermi level at the method's own valence edge, and exchange atoms with distorted bcc Eu and Si. They leave out what the glass itself gained, where undoing the defect shows a gain. If the Eu held all the change, its formal valence would be the charge plus 4. An atom's spin or share is that in its Voronoi cell.", "charges_tried": ["0", "−1", "−2"], "site": "6 of 6", "place_angstrom": [4.38, 9.95, 0.17], "bonds_of_the_Si_that_was_there_in_r2scan": "N at 1.73, N at 1.76, N at 1.77, N at 1.77 Å", "the_host_cells_atoms_by_number_of_bonds_in_r2scan": {"N": {"3": 44}, "O": {"2": 20, "3": 2}, "Si": {"4": 42, "5": 2}}, "structure_before_relaxing_made_from_the_r2scan_host": {"lattice_angstrom": [[10.602, 0.083, -0.054], [0.084, 11.062, -0.032], [-0.054, -0.032, 10.816]], "positions_angstrom": {"N1": [1.18, 4.73, 6.43], "N2": [1.58, 5.72, 3.87], "N3": [7.95, 3.45, 2.6], "N4": [6.39, 2.63, 0.89], "N5": [0.71, 10.54, 4.69], "N6": [7.68, 6.04, 6.36], "N7": [5.09, 1.87, 3.32], "N8": [0.5, 0.35, 10.41], "N9": [1.75, 10.67, 7.6], "N10": [3.73, 3.99, 5.15], "N11": [10.57, 3.55, 3.62], "N12": [10.17, 7.51, 6.52], "N13": [0.47, 1.92, 6.33], "N14": [1.13, 6.64, 10.46], "N15": [5.77, 1.3, 9.47], "N16": [9.42, 2.08, 1.14], "N17": [5.32, 9.5, 9.59], "N18": [10.58, 5.58, 1.64], "N19": [3.13, 9.51, 5.32], "N20": [6.38, 7.42, 2.72], "N21": [7.07, 0.59, 7.64], "N22": [2.62, 10.17, 10.61], "N23": [6.09, 7.38, 8.45], "N24": [8.04, 8.15, 4.47], "N25": [5.72, 9.97, 3.44], "N26": [0.22, 8.9, 9.09], "N27": [7.38, 8.5, 0.16], "N28": [8.34, 10.9, 10.56], "N29": [8.08, 9.09, 7.98], "N30": [3.73, 8.57, 7.42], "N31": [8.54, 4.3, 10.58], "N32": [3.04, 10.73, 2.77], "N33": [9.77, 10.49, 6.89], "N34": [2.86, 6.34, 1.61], "N35": [1.71, 4.02, 0.22], "N36": [4.87, 0.29, 1.04], "N37": [4.46, 8.61, 1.33], "N38": [9.27, 6.07, 4.09], "N39": [8.59, 10.11, 2.65], "N40": [3.58, 7.42, 9.87], "N41": [3.68, 2.65, 10.72], "N42": [8.71, 1.93, 9.42], "N43": [9.44, 1.37, 3.97], "N44": [8.12, 6.32, 1.61], "O45": [0.46, 10.69, 2.09], "O46": [4.87, 2.58, 7.28], "O47": [5.35, 7.4, 5.78], "O48": [2.03, 2.79, 8.4], "O49": [5.41, 4.29, 3.02], "O50": [7.57, 10.56, 5.29], "O51": [3.0, 5.02, 9.05], "O52": [4.33, 0.14, 7.2], "O53": [5.16, 5.25, 7.16], "O54": [7.67, 3.92, 7.96], "O55": [6.46, 3.69, 5.6], "O56": [5.51, 6.3, 0.45], "O57": [1.63, 7.01, 8.02], "O58": [2.65, 6.65, 5.86], "O59": [9.03, 3.58, 5.77], "O60": [1.61, 8.43, 3.27], "O61": [1.81, 1.58, 1.53], "O62": [2.93, 3.52, 2.62], "O63": [3.9, 7.56, 3.81], "O64": [10.26, 3.92, 8.35], "O65": [10.0, 8.79, 0.72], "O66": [9.3, 6.73, 10.06], "Si67": [0.99, 6.46, 6.71], "Si68": [0.83, 3.27, 7.41], "Si69": [1.46, 5.56, 0.87], "Si70": [4.6, 0.22, 2.77], "Si71": [0.49, 0.11, 6.39], "Si72": [4.19, 3.35, 3.59], "Si73": [10.58, 5.25, 3.33], "Si74": [7.97, 6.9, 3.22], "Si75": [5.02, 3.87, 6.34], "Si76": [5.09, 8.48, 2.91], "Si77": [1.33, 10.3, 9.33], "Si78": [4.08, 7.1, 0.64], "Si79": [2.56, 2.9, 1.18], "Si80": [10.09, 2.6, 5.0], "Si81": [8.82, 3.58, 9.04], "Si82": [7.42, 0.81, 9.34], "Si83": [8.55, 9.61, 0.88], "Si84": [2.66, 3.58, 9.68], "Si85": [7.76, 4.31, 6.38], "Si86": [2.15, 9.88, 3.95], "Si87": [10.47, 7.86, 10.28], "Si88": [4.6, 8.18, 8.77], "Si89": [8.03, 3.11, 0.84], "Si90": [3.24, 10.12, 6.94], "Si91": [9.8, 8.94, 7.67], "Si92": [5.43, 1.14, 7.81], "Si93": [2.38, 5.04, 5.22], "Si94": [8.05, 10.49, 6.83], "Si95": [1.72, 11.09, 1.07], "Si96": [9.41, 2.57, 2.75], "Si97": [3.81, 7.97, 5.78], "Si98": [6.9, 8.67, 9.28], "Si99": [6.31, 2.99, 2.57], "Si100": [2.34, 6.48, 9.31], "Si101": [8.84, 7.02, 5.48], "Si102": [10.1, 10.91, 3.35], "Si103": [6.14, 6.57, 6.96], "Si104": [2.43, 7.05, 3.11], "Si105": [5.16, 1.74, 0.12], "Si106": [7.42, 9.69, 3.92], "Si107": [9.22, 5.72, 0.52], "Si108": [6.75, 7.16, 1.07], "Si109": [9.57, 1.02, 10.62], "Eu110": [4.38, 9.95, 0.17]}}, "gap_in_hse06_ev": 4.62, "gap_in_r2scan_ev": 3.67, "levels": [{"charges": "0/−1", "above_valence_edge_in_hse06_ev": 1.74, "below_conduction_edge_in_hse06_ev": 2.88, "above_valence_edge_in_r2scan_ev": 1.13, "notes_on_hse06": ["Here a carrier lies mainly on the film's atoms beyond the defect's first neighbours at charge 0, in a trap that the film has anyway or that the defect made."]}, {"charges": "−1/−2", "above_valence_edge_in_hse06_ev": 4.42, "below_conduction_edge_in_hse06_ev": 0.2, "above_valence_edge_in_r2scan_ev": 3.51}], "vertical_levels": [{"from_charge": "−1", "to_charge": "−2", "above_valence_edge_in_hse06_ev": 5.18, "below_conduction_edge_in_hse06_ev": -0.56, "notes_on_hse06": ["Here it lies within the conduction band."]}, {"from_charge": "−2", "to_charge": "−1", "above_valence_edge_in_hse06_ev": 3.6, "below_conduction_edge_in_hse06_ev": 1.02}], "states_in_hse06": [{"charge": "0", "unpaired_electrons": 7, "carriers": "some trapped elsewhere in the film", "lowest_of_the_charges_tried_at_fermi_levels": "below 1.74 eV", "formation_energy_in_r2scan_ev": 2.43, "bonds_of_the_added_Eu": "N at 2.19, N at 2.23, N at 2.23, N at 2.24, N at 2.69, N at 2.84 Å", "atoms_with_most_spin": [{"atom": "Eu110", "spin": 6.03}, {"atom": "N32", "spin": 0.81, "from_the_added_atom_angstrom": 3.7, "bonds": "Si at 1.71, Si at 1.74 Å"}], "unpaired_electrons_tried_in_either_method": [7], "starts": {"HSE06": 3, "r²SCAN": 16}, "largest_force_ev_per_angstrom": 0.018, "relaxed_positions_of_atoms_that_moved_over_0.15_angstrom": {"N4": [6.37, 2.83, 0.89], "N7": [5.31, 2.0, 3.56], "N8": [0.18, 0.56, 10.08], "N14": [1.21, 6.78, 10.55], "N15": [5.54, 1.16, 9.58], "N17": [5.63, 9.49, 9.11], "N22": [2.1, 10.12, 10.5], "N23": [6.18, 7.13, 8.5], "N26": [0.08, 8.89, 9.01], "N29": [8.09, 8.98, 7.82], "N32": [3.29, 10.98, 3.42], "N36": [4.81, 0.69, 1.35], "N37": [4.35, 8.5, 1.59], "N40": [3.69, 7.58, 9.94], "N42": [8.29, 2.06, 9.58], "O51": [3.04, 5.16, 9.19], "O60": [1.75, 8.49, 3.18], "O61": [1.88, 1.44, 1.35], "O62": [2.94, 3.31, 2.66], "O63": [3.93, 7.47, 3.96], "O64": [10.18, 3.73, 8.35], "Si70": [4.81, 0.39, 3.0], "Si77": [1.05, 10.33, 9.17], "Si82": [7.19, 0.73, 9.42], "Si88": [4.76, 8.11, 8.69], "Si92": [5.31, 1.06, 7.86], "Si95": [1.27, 11.23, 0.65], "Si98": [7.01, 8.54, 9.14], "Si99": [6.34, 3.14, 2.61], "Si100": [2.41, 6.65, 9.39], "Si105": [5.12, 1.91, 0.23], "Si109": [9.31, 1.11, 10.59], "Eu110": [4.36, 10.08, 0.0]}}, {"charge": "−1", "unpaired_electrons": 6, "carriers": "on or beside the defect", "lowest_of_the_charges_tried_at_fermi_levels": "above 1.74 eV and below 4.42 eV", "formation_energy_in_r2scan_ev": 3.56, "correction_included_in_hse06_ev": 0.04, "bonds_of_the_added_Eu": "N at 2.17, N at 2.22, N at 2.23, N at 2.25, N at 2.72, N at 2.95 Å", "atoms_with_most_spin": [{"atom": "Eu110", "spin": 6.04}], "unpaired_electrons_tried_in_either_method": [6], "starts": {"HSE06": 1, "r²SCAN": 13}, "largest_force_ev_per_angstrom": 0.017, "relaxed_positions_of_atoms_that_moved_over_0.15_angstrom": {"N4": [6.35, 2.91, 0.87], "N7": [5.26, 2.0, 3.53], "N8": [0.18, 0.56, 10.08], "N14": [1.22, 6.8, 10.56], "N15": [5.55, 1.21, 9.54], "N17": [5.63, 9.5, 9.16], "N19": [3.03, 9.36, 5.4], "N22": [2.1, 10.12, 10.51], "N23": [6.18, 7.15, 8.51], "N26": [0.09, 8.9, 9.01], "N29": [8.09, 8.98, 7.83], "N32": [3.24, 10.92, 3.15], "N36": [4.96, 0.68, 1.31], "N37": [4.4, 8.44, 1.59], "N40": [3.7, 7.56, 9.95], "N42": [8.31, 2.05, 9.56], "O45": [0.36, 10.81, 1.95], "O51": [3.05, 5.17, 9.16], "O60": [1.75, 8.48, 3.19], "O61": [1.81, 1.51, 1.29], "O62": [2.91, 3.34, 2.65], "O63": [3.93, 7.46, 3.97], "O64": [10.19, 3.73, 8.35], "Si70": [4.71, 0.36, 2.96], "Si76": [5.14, 8.43, 3.06], "Si77": [1.05, 10.34, 9.17], "Si82": [7.19, 0.74, 9.41], "Si88": [4.76, 8.13, 8.72], "Si95": [1.27, 11.24, 0.66], "Si98": [7.01, 8.55, 9.16], "Si100": [2.42, 6.66, 9.39], "Si105": [5.14, 1.92, 0.21], "Si109": [9.3, 1.12, 10.59], "Eu110": [4.34, 10.07, 0.08]}}, {"charge": "−2", "unpaired_electrons": 7, "carriers": "on or beside the defect", "lowest_of_the_charges_tried_at_fermi_levels": "above 4.42 eV", "formation_energy_in_r2scan_ev": 7.07, "correction_included_in_hse06_ev": 0.63, "bonds_of_the_added_Eu": "N at 2.27, N at 2.30, N at 2.34, N at 2.36, N at 2.77, N at 2.89 Å", "atoms_with_most_spin": [{"atom": "Eu110", "spin": 6.87}], "other_minima": [{"uncorrected_energy_over_this_in_hse06_ev": -0.27, "unpaired_electrons": 7, "carriers": "some trapped elsewhere in the film"}], "unpaired_electrons_tried_in_either_method": [7], "starts": {"HSE06": 2, "r²SCAN": 12}, "largest_force_ev_per_angstrom": 0.032, "relaxed_positions_of_atoms_that_moved_over_0.15_angstrom": {"N4": [6.35, 2.93, 0.87], "N7": [5.28, 2.01, 3.57], "N8": [0.18, 0.59, 10.06], "N14": [1.21, 6.77, 10.55], "N15": [5.57, 1.23, 9.55], "N17": [5.69, 9.52, 9.06], "N19": [3.01, 9.35, 5.43], "N22": [1.93, 9.96, 10.56], "N23": [6.19, 7.11, 8.53], "N26": [0.03, 8.88, 9.0], "N29": [8.08, 8.94, 7.77], "N32": [3.22, 11.03, 3.3], "N36": [4.96, 0.73, 1.36], "N37": [4.35, 8.48, 1.61], "N40": [3.71, 7.53, 9.93], "N42": [8.31, 2.04, 9.55], "O45": [0.33, 10.84, 1.96], "O51": [3.02, 5.15, 9.13], "O52": [4.17, 0.1, 7.25], "O58": [2.64, 6.54, 5.97], "O60": [1.76, 8.51, 3.2], "O61": [1.86, 1.45, 1.24], "O62": [2.91, 3.3, 2.64], "O63": [3.94, 7.46, 3.99], "O64": [10.18, 3.74, 8.35], "Si70": [4.71, 0.39, 2.97], "Si77": [1.0, 10.31, 9.19], "Si82": [7.19, 0.72, 9.4], "Si88": [4.78, 8.15, 8.73], "Si90": [3.16, 9.98, 7.0], "Si91": [9.78, 8.87, 7.51], "Si92": [5.32, 1.04, 7.85], "Si95": [1.24, 11.19, 0.65], "Si98": [7.03, 8.53, 9.13], "Si99": [6.3, 3.14, 2.6], "Si100": [2.42, 6.65, 9.38], "Si105": [5.15, 1.92, 0.23], "Si109": [9.31, 1.13, 10.59], "Eu110": [4.27, 10.16, -0.05]}}]}